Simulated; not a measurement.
{"formula": "Na8SnSb4", "space_group": "Fd-3m", "property": "effective masses", "method": {"name": "r²SCAN+rVV10 without spin–orbit coupling or phonons, as the bare bands' conductivity masses, averaged over each edge's carriers at 300 K", "program": "The DFT code and BoltzTraP2 26.3.1", "known_error": "In our tests against HSE06 with spin–orbit coupling, r²SCAN's mean masses were 8% off for the electrons of 12 semiconductors and 13% off for the holes of nine, which were mostly too light."}, "notes": ["The distance to the next band is the least at one k-point, among the states within 0.1 eV of the edge.", "A density-of-states mass gives the effective density of states at 300 K, and can lie under the conductivity mass where a band isn't parabolic.", "Spin–orbit coupling on its heavy atoms can change the masses markedly.", "Coordinates of k are in the reciprocal axes of the conventional cell.", "The remaining notes are on the crystal's structure and ground state.", "With spin–orbit coupling a gap in r²SCAN+rVV10 is usually too narrow, so it needn't be nearer the real one than the gap without."], "caution": "The crystal's structure or ground state is in some doubt; see the notes after the results.", "structure": {"origin_choice": 2, "cell": {"a": 14.717}, "sites": [["Na", "16c", 0, 0, 0], ["Na", "48f", 0.3963, 0.125, 0.125], ["Sn", "8a", 0.125, 0.125, 0.125], ["Sb", "32e", 0.2366, 0.2366, 0.2366]], "relaxed_in": "r²SCAN+rVV10", "starting_structure": "a measured one from the Crystallography Open Database"}, "values": {"electron_mass_mₑ": 0.23, "electron_density_of_states_mass_mₑ": 0.21, "effective_density_of_conduction_states_at_300_K_per_cm3": 2.3e+18, "conduction_bottom_at": "Γ", "distance_to_the_next_conduction_band_eV": 0.42, "hole_mass_mₑ": 1.6, "hole_density_of_states_mass_mₑ": 6.8, "effective_density_of_valence_states_at_300_K_per_cm3": 4.4e+20, "valence_top_at": "near k = (0.31, 0.31, 0)", "distance_to_the_next_valence_band_eV": 0.0}, "ground_state": {"method": "r²SCAN+rVV10", "program": "dft", "energy_above_hull_meV_per_atom": 0, "magnetic_order": "none"}, "notes_on_the_results": {"notes": ["The remaining notes are on the crystal's structure and ground state.", "The ground state's band edges weren't searched for again with spin–orbit coupling, so its gap with that may be too wide.", "In r²SCAN+rVV10, a gap as narrow as this crystal's is often half the real one, or less."]}, "run_times": {"this_property": ["r²SCAN+rVV10 single point with band energies, 6 runs (26 atoms, 3×3×3 k-mesh): from 11 s (bands at 8 k-points) to 64 s (bands at 320 k-points) on 16 vCPUs, summing to 4.2 min.", "r²SCAN+rVV10 single point with band energies (26 atoms, 3×3×3 k-mesh, bands at 1 k-point): 15 s on 4 vCPUs (AMD EPYC).", "BoltzTraP2, band interpolation and Boltzmann transport (26 atoms, 10 bands, 266 irreducible k-points): 4 s on 4 vCPUs (AMD EPYC).", "Together these used 68 vCPU-minutes."]}}